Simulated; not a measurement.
{"formula": "Li2TeO3", "space_group": "C2/c", "property": "Seebeck coefficient against doping and temperature", "of": {"carriers": "electrons"}, "method": {"name": "Boltzmann equation at a constant relaxation time, on r²SCAN's bands with spin–orbit coupling and without rVV10", "program": "The DFT code and BoltzTraP2 26.3.1", "known_error": "In our only tests with gaps over 1 eV in r²SCAN, on three oxides and TiCoSb, whose gaps reach 2.2 eV, it fell short of all 14 measured coefficients, typically by a third. Our checks add no k-points between the lines that a note describes, so a value can occasionally be off by several times what they show, above all where many bands cross near an edge, as in a supercell."}, "notes": ["Each mass is that of one parabolic band with as many electrons and the same conductivity or Seebeck coefficient.", "While one sign of carrier conducts, the coefficient depends on how the relaxation time changes with energy, and not on its length. The second set of values has scattering in proportion to the density of states, which in doped crystals missed measurements by more, nearly always falling short, and sometimes had the wrong sign.", "The highest power factor is sought among the dopings of 10¹⁷ to 10²¹ per cm³ that give the coefficient the carriers' own sign, and leave the Fermi level within 0.5 eV of the gap.", "Doping only moves the Fermi level in the static crystal's bands, which is crude at 10²¹ per cm³. Phonon drag and polarons are left out, and whether the crystal can be so doped or so heated isn't calculated.", "The remaining notes are on the crystal's structure and ground state.", "The gap in r²SCAN+rVV10 is typically 20 to 30% too narrow, by our tests."], "caution": "Some of these results are doubtful; see the notes after them.", "structure": {"cell": {"a": 4.993, "b": 9.501, "c": 13.363, "beta": 95.75}, "sites": [["Li", "8f", 0.2081, 0.2536, 0.3196], ["Li", "8f", 0.2087, 0.0616, 0.8168], ["Te", "8f", 0.2428, 0.4032, 0.9137], ["O", "8f", 0.1321, 0.4054, 0.6076], ["O", "8f", 0.1789, 0.053, 0.6687], ["O", "8f", 0.1824, 0.2449, 0.1712]], "relaxed_in": "r²SCAN+rVV10", "starting_structure": "a calculated one from the Materials Project"}, "values": {"net_doping_per_cm3": [1e+18, 1e+19, 1e+20, 1e+21], "seebeck_coefficient_microvolt_per_K": {"300 K": [-632, -434, -236, -56], "600 K": [-688, -490, -291, -96], "900 K": [-722, -524, -325, -130]}, "seebeck_coefficient_with_scattering_by_density_of_states_microvolt_per_K": {"300 K": [-620, -422, -224, -40], "600 K": [-672, -473, -275, -76], "900 K": [-702, -503, -304, -106]}, "seebeck_coefficient_by_axis_microvolt_per_K": {"best conducting": {"300 K": [-633, -435, -237, -60], "600 K": [-693, -494, -296, -103], "900 K": [-724, -526, -328, -130]}, "second": {"300 K": [-631, -433, -235, -50], "600 K": [-682, -484, -285, -85], "900 K": [-716, -518, -319, -125]}, "third": {"300 K": [-563, -366, -174, -166], "600 K": [-778, -581, -396, -262], "900 K": [-884, -685, -489, -292]}}, "conductivity_over_relaxation_time_1e18_per_ohm_m_s": {"300 K": [0.014, 0.13, 1.3, 11], "600 K": [0.012, 0.12, 1.1, 9.7], "900 K": [0.0099, 0.099, 0.98, 8.3]}, "conductivity_over_relaxation_time_by_axis_1e18_per_ohm_m_s": {"best conducting": {"300 K": [0.02, 0.2, 2.0, 17], "600 K": [0.018, 0.18, 1.8, 15], "900 K": [0.015, 0.15, 1.5, 13]}, "second": {"300 K": [0.02, 0.2, 2.0, 16], "600 K": [0.017, 0.17, 1.7, 13], "900 K": [0.014, 0.14, 1.4, 11]}, "third": {"300 K": [0.00023, 0.0023, 0.019, 0.11], "600 K": [0.00019, 0.0019, 0.019, 0.25], "900 K": [0.00031, 0.0031, 0.031, 0.42]}}, "fermi_level_above_the_conduction_band_bottom_eV": {"300 K": [-0.13, -0.07, -0.01, 0.11], "600 K": [-0.31, -0.19, -0.07, 0.1], "900 K": [-0.51, -0.33, -0.15, 0.07]}, "conductivity_mass_in_electron_masses": {"300 K": [2.1, 2.1, 2.1, 2.5], "600 K": [2.4, 2.4, 2.5, 2.9], "900 K": [2.8, 2.8, 2.9, 3.4]}, "seebeck_mass_in_electron_masses": {"300 K": [2.9, 2.9, 2.8, 1.9], "600 K": [2.3, 2.3, 2.2, 1.7], "900 K": [2.0, 2.0, 1.9, 1.7]}, "highest_power_factor_over_relaxation_time_1e10_W_per_m_K2_s": {"300 K": 8.2, "600 K": 13, "900 K": 16}, "doping_at_that_power_factor_per_cm3": {"300 K": 2e+20, "600 K": 4e+20, "900 K": 5e+20}, "seebeck_coefficient_at_that_power_factor_microvolt_per_K": {"300 K": -174, "600 K": -183, "900 K": -184}, "gap_of_these_bands_eV": 3.91}, "ground_state": {"method": "r²SCAN+rVV10", "program": "dft", "energy_above_hull_meV_per_atom": 0, "magnetic_order": "none"}, "notes_on_the_results": {"notes": ["The bands have a gap of 3.91 eV, against a gap of 3.92 eV without spin–orbit coupling.", "The sums count the calculated bands' states within 1.2 eV of the band edges, with BoltzTraP2's limit on the Fermi function's argument (fd._FD_XMAX) set to 60. For the second set, our script finds the mean squared velocity at each energy in bins of 0.005 meV, on up to eight randomly shifted k-meshes.", "BoltzTraP2 interpolated the bands from 1,565 k-points that symmetry leaves distinct, and misses further points near the edges by about 1 meV. The crystal's lattice planes lie up to 13.3 Å apart, so each k-point near a band edge was put on a line of 16 across the zone, at right angles to those planes. As a check, the sums were repeated with lines of half as many, and with a Fourier series that is smoother from one line to the next, each time with other random shifts. That changes the given tables of Seebeck coefficients and conductivities by 1% or less, with a coefficient's size taken as at least 86 μV/K and at most 500.", "The values without an axis are for grains of all orientations side by side. In so low a symmetry the axes are the conductivity's principal ones, which are found anew at each doping and temperature. It can conduct under 5% as well along the third as it does at best, so the coefficient there is of little use."]}, "run_times": {"this_property": ["r²SCAN single point (24 atoms, 30 k-points): 11 s on 4 vCPUs (AMD EPYC).", "r²SCAN single point (24 atoms, 147 k-points): 10 s on 16 vCPUs (AMD EPYC).", "r²SCAN single point with band energies, 2 runs (24 atoms, 30 k-points): 7 s (bands at 50 k-points) and 13 s (bands at 80 k-points) on 16 vCPUs (AMD EPYC).", "r²SCAN single point with band energies (24 atoms, 30 k-points, bands at 15 k-points): 12 s on 4 vCPUs (AMD EPYC).", "r²SCAN+SOC single point with band energies, 2 runs (24 atoms, 30 k-points): 43 s (bands at 44 k-points) and 2.1 min (bands at 147 k-points) on 16 vCPUs (Intel Xeon).", "r²SCAN+SOC single point with band energies, 6 runs (24 atoms, 30 k-points): from 1.7 min (bands at 237 k-points) to 3.2 min (bands at 236 k-points) on 16 vCPUs (Intel Xeon), summing to 15 min.", "BoltzTraP2, band interpolation and Boltzmann transport, 3 runs (24 atoms, 17 bands): from 42 s (785 irreducible k-points) to 83 s (1,565 irreducible k-points) on 4 vCPUs (AMD EPYC), summing to 3.1 min.", "Together these used 5.2 vCPU-hours."]}}